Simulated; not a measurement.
{"formula": "Cs2MgH4", "space_group": "I4/mmm", "property": "phonon spectrum", "method": {"name": "harmonic phonons by finite displacements in r²SCAN", "program": "The DFT code for the forces and phonopy 4.13 for the interpolation, with our own scripts for the force constants and sums", "known_error": "In our tests of r²SCAN on insulators without moments, the highest optical frequency at Γ, without any longitudinal shift, was typically 1.3% from the measured one (91 crystals) and the entropy at 298 K 1.2% (62), with nine in ten within about 6 and 4%, but one soft polar mode was 30% too low."}, "notes": ["The force constants are from frozen waves at 14 distinct wavevectors, on a superlattice that is at least 23 Å across.", "The LO–TO splitting is from Born charges and ε∞ found by perturbation theory with r²SCAN.", "The optical frequencies at Γ are without the shift of the longitudinal modes.", "The sums over the modes are given whether or not the crystal survives to each temperature, and leave out anharmonicity and thermal expansion.", "An instability between the calculated wavevectors could be missed, as could a weak one to a uniform strain.", "The Debye temperature is that of a Debye spectrum with the same mean frequency, and can lie far from the usual one, which rests on the sound waves.", "The dispersion's lines are in the reciprocal axes of the conventional cell, and run from Γ up to the wave that doubles the primitive cell. A point with * is interpolated, which is least sure for the lowest branches, and can make a real mode imaginary. At ζ = 0 the longitudinal modes have their shift for that direction.", "Wavevectors q are in the reciprocal axes of the conventional cell.", "The remaining notes are on the crystal's structure and ground state.", "The measured crystal that matches it was made under high pressure, and may be only metastable at normal pressure.", "The gap in r²SCAN is typically 20 to 30% too narrow, by our tests."], "values": {"has_imaginary_modes": false, "highest_frequency_cm-1": 1151, "optical_frequencies_at_gamma_cm-1": [61, 61, 80, 151, 151, 183, 500, 500, 649, 649, 654, 654, 728, 785, 914, 914, 1014, 1051], "highest_longitudinal_frequency_at_gamma_cm-1": 1101, "frequencies_at_zone_boundary_cm-1": {"q = (0, 0, 1)": [21, 21, 46, 58, 58, 73, 151, 151, 196, 499, 499, 652, 652, 654, 654, 726, 904, 914, 914, 1071, 1082], "q = (1/2, 1/2, 0)": [55, 62, 64, 68, 69, 76, 226, 227, 253, 544, 554, 566, 656, 693, 696, 777, 806, 807, 826, 989, 1151], "q = (1/2, 0, 1/2)": [57, 62, 62, 63, 64, 79, 160, 202, 220, 564, 583, 679, 684, 701, 722, 749, 852, 870, 896, 1009, 1113]}, "dispersion_cm-1": {"(ζ, 0, 0)": {"ζ = 0": [0, 0, 0, 61, 61, 80, 151, 154, 183, 500, 647, 649, 654, 654, 728, 785, 865, 914, 916, 1014, 1051], "ζ = 1/4*": [35, 47, 54, 62, 64, 70, 156, 180, 200, 531, 607, 665, 666, 678, 731, 824, 828, 871, 905, 1008, 1089], "ζ = 1/2*": [57, 59, 62, 63, 68, 78, 161, 202, 220, 567, 583, 680, 684, 700, 722, 744, 862, 865, 895, 1006, 1113], "ζ = 3/4*": [43, 48, 50, 60, 70, 74, 156, 179, 204, 525, 602, 668, 670, 677, 679, 741, 877, 882, 906, 1034, 1103], "ζ = 1": [21, 21, 46, 58, 58, 73, 151, 151, 196, 499, 499, 652, 652, 654, 654, 726, 904, 914, 914, 1071, 1082]}, "(ζ, ζ, 0)": {"ζ = 0": [0, 0, 0, 61, 61, 80, 151, 154, 183, 500, 647, 649, 654, 654, 728, 785, 865, 914, 916, 1014, 1051], "ζ = 1/8*": [24, 24, 48, 62, 64, 74, 161, 166, 192, 511, 630, 641, 648, 671, 749, 800, 853, 890, 895, 1011, 1078], "ζ = 1/4*": [42, 50, 62, 64, 69, 75, 186, 194, 216, 546, 592, 620, 620, 703, 779, 816, 822, 841, 852, 1002, 1115], "ζ = 3/8*": [52, 60, 61, 67, 74, 76, 213, 218, 241, 564, 582, 582, 605, 700, 761, 799, 803, 810, 823, 993, 1143], "ζ = 1/2": [55, 62, 64, 68, 69, 76, 226, 227, 253, 544, 554, 566, 656, 693, 696, 777, 806, 807, 826, 989, 1151]}, "(0, 0, ζ)": {"ζ = 0": [0, 0, 0, 61, 61, 80, 151, 151, 200, 500, 500, 649, 649, 654, 654, 728, 904, 914, 914, 1051, 1101], "ζ = 1/4*": [8, 8, 16, 61, 61, 79, 151, 151, 200, 503, 503, 649, 649, 652, 652, 728, 904, 914, 914, 1052, 1100], "ζ = 1/2*": [15, 15, 31, 60, 60, 77, 151, 151, 199, 506, 506, 650, 650, 651, 651, 727, 904, 914, 914, 1057, 1096], "ζ = 3/4*": [20, 20, 41, 58, 58, 74, 151, 151, 197, 503, 503, 651, 651, 653, 653, 727, 904, 914, 914, 1065, 1089], "ζ = 1": [21, 21, 46, 58, 58, 73, 151, 151, 196, 499, 499, 652, 652, 654, 654, 726, 904, 914, 914, 1071, 1082]}}, "density_of_states": {"bin_width_cm-1": 100, "percent_of_modes": [29, 7, 7, 0, 0, 9, 14, 11, 13, 2, 5, 4]}, "mean_frequency_cm-1": 489, "mean_frequency_by_element_cm-1": {"Cs": 64, "Mg": 214, "H": 770}, "debye_temperature_of_the_mean_frequency_K": 938, "widest_gap_cm-1": 245, "branch_groups": [{"branches": 6, "range_cm-1": [0, 80], "kinetic_energy_percent": {"Cs": 98}}, {"branches": 3, "range_cm-1": [151, 254], "kinetic_energy_percent": {"Mg": 92}}, {"branches": 10, "range_cm-1": [499, 916], "kinetic_energy_percent": {"H": 99}}, {"branches": 2, "range_cm-1": [989, 1151], "kinetic_energy_percent": {"H": 99}}], "zero_point_energy_meV_per_atom": 90.9, "vibrational_free_energy_meV_per_atom": {"50 K": 90, "100 K": 86, "200 K": 73, "298 K": 53, "600 K": -37, "1000 K": -208}, "vibrational_entropy_J_per_K_mol_atoms": {"50 K": 4.3, "100 K": 9.4, "200 K": 16.5, "298 K": 22.0, "600 K": 35.0, "1000 K": 46.5}, "isochoric_heat_capacity_J_per_K_mol_atoms": {"50 K": 6.0, "100 K": 8.7, "200 K": 12.1, "298 K": 15.6, "600 K": 21.3, "1000 K": 23.5}, "isochoric_specific_heat_at_298_K_J_per_g_K": 0.371, "mean_on_site_force_constant_N_per_m": {"Cs": 39, "Mg": 88, "H": 37}, "rms_displacement_along_one_axis_at_298_K_Å": {"Cs": 0.137, "Mg": 0.127, "H": 0.18}, "rms_displacement_along_one_axis_at_0_K_Å": {"Cs": 0.047, "Mg": 0.063, "H": 0.153}, "rms_displacement_by_axis_at_298_K_Å": {"Cs": {"c": 0.139, "perpendicular to c": 0.136}, "Mg": {"c": 0.12, "perpendicular to c": 0.13}, "H": {"c": 0.177, "perpendicular to c": 0.181}}}, "structure": {"cell": {"a": 4.291, "c": 14.844}, "sites": [["Cs", "4e", 0, 0, 0.3535], ["Mg", "2a", 0, 0, 0], ["H", "4c", 0, 0.5, 0], ["H", "4e", 0, 0, 0.1305]], "relaxed_in": "r²SCAN", "starting_structure": "a measured one, of the deuterated compound, from the Crystallography Open Database"}, "ground_state": {"method": "r²SCAN", "program": "dft", "energy_above_hull_meV_per_atom": 6, "magnetic_order": "none"}, "notes_on_the_results": {"notes": ["The zone's boundary is listed only where a wave doubles the cell. The softest mode there has 90% of its kinetic energy on Cs, and moves the atoms mostly perpendicular to c."]}, "run_times": {"this_property": ["r²SCAN single point, 41 runs: from 6 s (7 atoms, 72 k-points) to 20 s (21 atoms, 24 k-points) on 4 vCPUs (AMD EPYC), summing to 10 min.", "r²SCAN single point, 46 runs (42 atoms, 12 k-points): 8 to 14 s each on 16 vCPUs (AMD EPYC), summing to 8.3 min.", "r²SCAN DFPT permittivity and Born charges with their ground state (7 atoms, 64 k-points, further k-points of its own for the field's response): 14 s on 4 vCPUs (AMD EPYC).", "phonopy, phonon spectrum and thermal properties from given force constants (7 atoms): 3 s on 4 vCPUs (AMD EPYC).", "phonopy, phonon density of states from given force constants (7 atoms): 3 s on 4 vCPUs (AMD EPYC).", "phonopy, phonon dispersion from given force constants (7 atoms): 2 s on 4 vCPUs (AMD EPYC).", "Together these used 2.9 vCPU-hours."]}}